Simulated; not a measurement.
{"formula": "YTe2", "space_group": "P4/nmm", "property": "optical response and colour of a metal", "method": {"name": "r²SCAN+rVV10", "program": "dft", "known_error": "In our tests on 21 metals, its reflectance near 633 nm missed the measured one by 4 percentage points in the median, but by 19 to 28 in copper, TiN and AuAl₂, and in an earlier test by 38 in VN."}, "notes": ["The spectrum is that of independent particles, without local fields or spin–orbit coupling. The free electrons' damping isn't calculated, but taken as 0.1 eV. The transitions between bands are smeared by 0.1 eV, and their lifetimes, which would smooth peaks and dips, are left out.", "A reflectance is a flat surface's at normal incidence, and the colour is that of its mirror reflection in daylight. They and ε are means over polarisations. The film is free-standing and has that mean ε, and the sunlight is AM1.5G. The sphere is far smaller than the wavelength, and a value for a range is a mean over photon energy. The dip is the lowest clear local minimum from 390 to 750 nm, and its place is only rough.", "The lowest plasmon is taken as the first energy at which ε₁ rises through zero with an ε₂ under 2, or under 5 if that zero is sharp. The strongest peak of energy loss can lie far higher. Over 8 eV ε₁ often grazes zero, so the plasmon can be many eV wide, and another zero could have counted. Its energy hasn't been tested against measurement.", "The remaining notes are on the crystal's structure and ground state.", "A real form can lie above another if it is made at high pressure or temperature. DFT can also misrank two forms, as r²SCAN puts rutile above anatase, and hcp Co above bcc."], "values": {"unscreened_plasma_energy_of_free_electrons_eV": 5.0, "least_unscreened_plasma_energy_over_polarisations_eV": 0.26, "polarisation_of_plasmon_and_onset": "across c", "lowest_plasmon_eV": 16.41, "interband_onset_eV": null, "reflectance_percent": {"450 nm": 38, "550 nm": 26, "633 nm": 29, "650 nm": 31}, "permittivity_at_633_nm": {"ε1": 5.4, "ε2": 4.2}, "dip_in_reflectance": {"wavelength_nm": 570, "reflectance_percent": 26}, "interband_ε2": {"0.5 eV": 4.3, "0.75 eV": 1.4, "1 eV": 1.1, "1.25 eV": 1.9, "1.5 eV": 3.0, "2 eV": 3.8, "3 eV": 11, "5 eV": 11}, "colour_CIELAB": {"L*": 59, "a*": 7, "b*": -13, "C*": 15}, "sunlight_absorbed_by_an_opaque_piece_percent": 53, "daylight_through_a_10_nm_film_percent": 60, "width_of_hyperbolic_range_eV": 1.2, "absorption_of_a_small_sphere_in_water_um2_per_um3": {"400 to 700 nm": 11, "700 to 1350 nm": 11}, "mean_interband_ε2_from_800_to_2500_nm": 1.9}, "structure": {"origin_choice": 2, "cell": {"a": 4.429, "c": 8.847}, "sites": [["Y", "2c", 0.25, 0.25, 0.271], ["Te", "2a", 0.75, 0.25, 0], ["Te", "2c", 0.25, 0.25, 0.6286]], "relaxed_in": "r²SCAN+rVV10", "starting_structure": "a calculated one from the Materials Project"}, "ground_state": {"method": "r²SCAN+rVV10", "program": "dft", "energy_above_hull_meV_per_atom": 40, "magnetic_order": "none"}, "notes_on_the_results": {"notes": ["The free electrons' plasma energy is 5.00 eV (6.1 across c and 0.3 along c). The plasmon is given for light polarised across c, where the crystal conducts best. That polarisation's ε₁ first rises through zero at 1.86 eV, but with an ε₂ of 5.0 that is too damped to count as a plasmon. With such a loss a zero counts only if its width is under a fifth of its energy, and this one's width is 1.11 eV. The lowest zero that is sharp, or has little loss, is the plasmon at 16.41 eV.", "Up to 8 eV, the mean ε₂ of the transitions between bands has a local peak of 16 at 4.3 eV. For light polarised across c, the ε₂ of the transitions between bands is already over 1 at 0.3 eV, the lowest energy that is looked at, so no onset is given. A clear window, in which it stays under 1 just above the plasmon, is looked for only where the plasmon lies under 5 eV.", "At 633 nm, depending on the polarisation, it reflects 26% across c and 35% along c, a contrast of 8 points by the unrounded values.", "Between 0.5 and 5 eV, a small sphere of it in water absorbs with its most prominent peak at 1.63 eV, where its cross-section for each volume is 23 μm² per μm³ and ε is −2.9 + 5.0i for the polarisation that absorbs most. By 5 eV that cross-section has risen further, to 45. The sphere's plasmon needs ε₁ near −3.5 and a small ε₂.", "From 0.3 eV, the lowest energy that is looked at, to 1.50 eV the crystal is hyperbolic: ε₁ is negative for one polarisation and positive for another, and in both larger in size than ε₂. The loss matters least at 0.88 eV, where ε is −39 + 7.0i across c and 12 + 0.14i along c. Its upper end is set by the negative ε₁, and just beyond it ε is −4.8 + 4.8i across c.", "The remaining notes are on the crystal's structure and ground state.", "Another structure of this formula, one from Alexandria in space group Immm, lies 19 meV per atom below the crystal."]}, "run_times": {"this_property": ["r²SCAN+rVV10 single point with independent-particle optics (6 atoms, 384 k-points, 58 empty bands): 5.4 min on 4 vCPUs (AMD EPYC)."]}}